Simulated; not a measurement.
{"formula": "CrAs4", "space_group": "C2/c", "property": "orbital make-up of the electronic states", "method": {"name": "r²SCAN, with Löwdin's projections of the states", "program": "our DFT code", "known_error": "In our tests on 61 crystals, our DFT code and VASP agreed within 0.05 eV on a centre and 1 point on a share nine times in ten, but another choice of orbitals often changes a share by 10 to 60% of itself, and typically moves a centre by 0.1 eV, or by 0.3 for an early metal's d and 0.7 for a metal's p."}, "notes": ["Our DFT code projects the states on free atoms' orbitals, made orthogonal by Löwdin's method, and our own script averages over energy, so counts and shares are approximate.", "A shell's centre is the mean energy of the middle 80% of its filled states, over all its element's atoms, and its marks are the means around their 10% and 90% points. Its count includes its share of the bonds, so a formally empty shell has one too.", "Energies are from the Fermi level, and states are counted down to −17 eV. A shell may have gaps between its marks, so its centre is a mean and needn't be a level. Weight in a distant band can pull a mark far out, and the centre too.", "Densities of states are of both spins, and are converged to about 5%, except beside narrow peaks and in dips. Those at the Fermi level are averaged over about 0.1 eV, so beside a steep edge they take in its tail.", "The rest of the states lies in shells that aren't named, such as most elements' outer s, or in no orbital, as between the atoms. Most metals' empty p shells aren't projected on, so their neighbours' counts and shares take in part of that weight.", "The remaining notes are on the crystal's structure and ground state.", "r²SCAN puts the magnetic metals Cr, Fe and Co too low in energy beside many of their compounds, so one that has been made can seem unstable, most of all where that element is among its competing phases.", "r²SCAN can give a metal moments that are too large, or that the real one lacks, and can choose the wrong order."], "caution": "The crystal's structure or ground state is in some doubt; see the notes after the results.", "values": {"filled_shells": {"Cr 3d": {"electrons_per_atom": 5.0, "centre_eV": -2.62, "lower_mark_eV": -5.2, "upper_mark_eV": -1.1}, "As 4s": {"electrons_per_atom": 1.7, "centre_eV": -11.74, "lower_mark_eV": -14.8, "upper_mark_eV": -6.7}, "As 4p": {"electrons_per_atom": 3.4, "centre_eV": -4.22, "lower_mark_eV": -9.1, "upper_mark_eV": -1.9}}, "states_at_the_fermi_level_per_eV_per_atom": 0.37, "mean_states_per_eV_per_atom_in_ranges_from_the_fermi_level": {"−1.5 to 0 eV": 0.19, "−0.3 to 0 eV": 0.3, "0 to 0.3 eV": 0.41, "0 to 1.5 eV": 0.6}, "shares_at_the_fermi_level_percent": {"Cr 3d": 46, "As 4p": 38, "As 4s": 12, "the rest": 4}, "states_at_the_fermi_level_per_eV_per_atom_of_its_element": {"Cr 3d": 0.84, "As 4s": 0.056, "As 4p": 0.18}}, "structure": {"cell": {"a": 5.609, "b": 11.683, "c": 6.691, "beta": 113.17}, "sites": [["Cr", "4e", 0, 0.0773, 0.25], ["As", "8f", 0.2319, 0.2672, 0.8142], ["As", "8f", 0.24, 0.4294, 0.3377]], "relaxed_in": "r²SCAN", "starting_structure": "a calculated one from the Alexandria database"}, "ground_state": {"method": "r²SCAN", "program": "our DFT code", "energy_above_hull_meV_per_atom": 59, "magnetic_order": "antiferromagnetic"}, "notes_on_the_results": {"notes": ["Within 1.5 eV of the Fermi level the density of states, per eV and atom and averaged over about 0.1 eV, is highest (0.81) at +1.40 eV. Within 1.5 eV of the Fermi level it is lowest (0.064) at −0.95 eV.", "The remaining notes are on the crystal's structure and ground state.", "Against the structure on which the magnetic orders were first compared, the lowest one's relaxation strains the crystal by up to 1.2%."]}, "run_times": {"this_property": ["Our DFT code, r²SCAN single point with density of states (20 atoms, 144 k-points, 847-point k-mesh for the density of states, spin-polarised): 9.6 min on 16 vCPUs (Intel Xeon)."]}}